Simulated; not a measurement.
{"material": "amorphous B₅₄N₄₆ at 2.151 g/cm³", "family": "covalent amorphous films", "design": {"base": "B", "second": "N", "second_percent": 46, "third": null, "third_percent": 0, "fourth": null, "fourth_percent": 0, "packing": 61}, "nominal_atomic_percent": {"B": 54.0, "N": 46.0}, "method": "One cell of this glass, which learned potentials quenched from the melt and DFT then relaxed. One cell's values scatter about the glass's. Springs hindered gas molecules from forming while it was hot, and where there is Si they also hinder any O from bonding to C or H. The density is an input. So fast a quench leaves far more dangling bonds than a real film has, and the composition may really crystallise or unmix. VASP then calculated the cells in r²SCAN+rVV10 at one k-point, without spin. A cell counts as relaxed if no force is over 0.15 eV/Å. A learned potential proposes how the ions follow a strain or a field, and directions in which it slides are pinned. That can leave one cell's modulus a fifth too high. The moduli are Voigt's averages, an upper bound. Neighbours are counted within 0.4 Å of the sum of their covalent radii but not across four-membered rings, and their means are over the atoms other than hydrogen. The mean bond length averages each kind of bond's median, and leaves out bonds to hydrogen. The formation energy is from the elements' crystals and molecules, whose runs had their own cutoff and k-meshes, with no correction. The electrons' responses are plain r²SCAN's. The spectrum is of independent electrons on a finer mesh, with the empty bands raised by HSE06's shift. The index is at 633 nm, from ε∞ in a finite field, with that spectrum's dispersion. A defect's absorption can pull a cell's index below √ε∞.", "check_against_measurements": {"summary": "Against measurements on deposited films, at their measured densities, this method's mean error, and its root-mean-square error in a change, were: Young's modulus 15% high and 31% (9 cases, and 4 with no value); index 31% high and 76% (10 cases, and 7 with no value); dielectric constant κ 4% low and 23% (13 cases, and 1 with no value). Over amorphous materials of all sorts, they were 1% high and 2% for 50 bond lengths, and 1% high and 13% for 53 coordination numbers. The index did no better than predicting no change. No formation energy or thermal conductivity was compared.", "properties": {"Young's modulus": {"bar": "missed, with an error in a change of 31%, against a bar of 22% and 143% for predicting no change", "least_change_taken_as_resolved": "37%"}, "dielectric constant κ": {"bar": "missed, with an error in a change of 23%, against a bar of 15% and 40% for predicting no change", "least_change_taken_as_resolved": "27%"}, "mean bond length": {"bar": "missed, with an error in a change of 2.7% among films, against a bar of 2% and 22% for predicting no change", "least_change_taken_as_resolved": "4%"}, "mean coordination number": {"bar": "missed, with an error in a change of 13% (15% among films), against a bar of 10% and 69% for predicting no change", "least_change_taken_as_resolved": "17%"}}, "failed": {"refractive index": "an error in a change of 76%, against a bar of 3.5% and 18% for predicting no change"}}, "atoms_in_the_cell": {"B": 54, "N": 46}, "density_g_per_cm3": 2.151, "youngs_modulus_gpa": 175.841, "mean_coordination": 3.04, "mean_bond_length_angstrom": 1.487, "formation_energy_ev_per_atom": -0.824, "pressure_gpa": -3.086, "bulk_modulus_gpa": 107.918, "shear_modulus_gpa": 71.571, "failures": [], "structure_from_the_learned_potential": {"cubic_cell_side_angstrom": 9.824, "positions_angstrom": {"B": [[0.639, 5.91, 2.098], [9.438, 2.027, 5.296], [7.864, 6.165, 0.279], [6.202, 6.257, 8.261], [7.799, 0.392, 4.352], [4.518, 7.597, 6.811], [3.037, 6.921, 2.214], [4.714, 6.654, 0.232], [2.348, 9.109, 2.86], [8.598, 2.696, 9.333], [8.596, 7.409, 1.159], [6.269, 3.349, 1.907], [9.563, 0.984, 0.775], [4.719, 3.909, 4.286], [5.374, 2.337, 7.996], [0.164, 3.256, 7.404], [8.302, 0.213, 8.804], [0.336, 0.22, 2.148], [8.455, 5.596, 7.532], [6.656, 8.532, 0.179], [6.991, 8.865, 2.575], [3.366, 1.055, 8.614], [2.435, 4.453, 8.182], [3.312, 1.949, 5.464], [0.28, 8.484, 2.809], [3.82, 0.624, 6.52], [0.191, 3.896, 3.69], [1.849, 7.119, 4.216], [2.475, 4.768, 3.558], [0.342, 5.614, 7.52], [1.826, 2.862, 5.315], [2.188, 0.945, 0.84], [4.667, 4.321, 9.248], [7.074, 5.635, 1.659], [4.673, 2.099, 0.575], [4.528, 5.071, 2.143], [1.617, 5.678, 6.374], [4.747, 8.66, 1.709], [7.522, 3.559, 7.118], [8.814, 9.637, 6.525], [8.559, 4.292, 1.706], [7.299, 6.218, 3.194], [7.605, 7.887, 4.994], [0.89, 0.548, 8.42], [1.113, 6.949, 8.133], [5.966, 1.074, 2.65], [0.456, 4.438, 9.722], [2.617, 5.211, 0.51], [2.668, 8.896, 7.527], [3.394, 6.326, 6.409], [7.972, 2.49, 3.321], [5.679, 3.13, 5.708], [6.997, 8.299, 7.471], [6.985, 5.229, 5.303]], "N": [[7.605, 8.841, 3.938], [3.441, 8.276, 2.313], [1.573, 3.895, 4.249], [4.445, 1.309, 7.713], [2.826, 5.042, 6.946], [6.251, 2.872, 6.971], [7.581, 8.52, 1.331], [9.151, 2.786, 4.111], [9.709, 7.294, 2.065], [5.276, 2.987, 9.308], [9.418, 0.119, 7.851], [5.81, 4.693, 1.717], [5.25, 7.975, 0.517], [3.467, 1.303, 0.221], [3.881, 4.561, 3.311], [5.409, 2.152, 1.834], [6.025, 4.267, 4.835], [0.958, 4.201, 8.312], [1.431, 8.412, 3.776], [2.261, 6.587, 5.451], [8.362, 1.328, 9.792], [1.845, 0.453, 2.171], [5.644, 9.512, 2.461], [7.273, 6.492, 4.543], [3.835, 8.906, 6.675], [8.76, 0.747, 5.43], [7.583, 5.946, 8.631], [4.463, 2.715, 5.053], [5.127, 5.704, 9.07], [7.199, 9.035, 8.74], [7.912, 8.435, 6.365], [1.987, 6.145, 3.028], [3.199, 4.304, 9.389], [0.621, 2.649, 6.197], [7.09, 1.375, 3.586], [5.865, 7.35, 7.359], [1.242, 5.348, 0.746], [9.119, 3.788, 0.356], [7.727, 4.854, 6.448], [7.642, 3.27, 2.224], [2.236, 0.442, 7.872], [3.71, 6.044, 1.246], [0.971, 0.973, 9.812], [8.612, 3.022, 7.884], [9.628, 4.785, 2.664], [2.031, 7.828, 8.187]]}}, "structure_relaxed_by_dft": {"cubic_cell_side_angstrom": 9.824, "positions_angstrom": {"B": [[0.637, 5.912, 2.099], [9.451, 2.023, 5.286], [7.855, 6.155, 0.285], [6.199, 6.238, 8.242], [7.833, 0.37, 4.346], [4.503, 7.586, 6.83], [3.024, 6.931, 2.192], [4.726, 6.66, 0.212], [2.346, 9.13, 2.857], [8.58, 2.701, 9.342], [8.585, 7.408, 1.153], [6.263, 3.305, 1.915], [9.542, 1.031, 0.811], [4.742, 3.937, 4.297], [5.363, 2.327, 8.012], [0.16, 3.265, 7.406], [8.273, 0.226, 8.805], [0.352, 0.246, 2.176], [8.476, 5.619, 7.542], [6.639, 8.566, 0.164], [7.029, 8.867, 2.553], [3.342, 1.051, 8.604], [2.439, 4.438, 8.179], [3.353, 1.936, 5.482], [0.295, 8.48, 2.798], [3.914, 0.591, 6.487], [0.215, 3.879, 3.673], [1.853, 7.126, 4.199], [2.488, 4.815, 3.6], [0.352, 5.627, 7.535], [1.848, 2.883, 5.33], [2.158, 0.98, 0.847], [4.68, 4.324, 9.284], [7.02, 5.61, 1.64], [4.65, 2.087, 0.593], [4.528, 5.075, 2.155], [1.597, 5.65, 6.346], [4.746, 8.659, 1.703], [7.512, 3.579, 7.142], [8.824, 9.618, 6.522], [8.526, 4.317, 1.727], [7.22, 6.186, 3.158], [7.615, 7.871, 4.972], [0.864, 0.566, 8.446], [1.14, 6.931, 8.164], [5.957, 1.043, 2.678], [0.445, 4.447, 9.734], [2.618, 5.214, 0.511], [2.669, 8.9, 7.513], [3.364, 6.309, 6.413], [7.993, 2.454, 3.302], [5.698, 3.124, 5.711], [6.989, 8.291, 7.454], [7.017, 5.222, 5.299]], "N": [[7.653, 8.827, 3.913], [3.426, 8.283, 2.296], [1.596, 3.901, 4.258], [4.443, 1.277, 7.713], [2.826, 5.006, 6.921], [6.235, 2.885, 6.993], [7.607, 8.55, 1.288], [9.196, 2.736, 4.071], [9.707, 7.298, 2.062], [5.267, 2.969, 9.323], [9.394, 0.122, 7.858], [5.774, 4.637, 1.71], [5.257, 7.988, 0.503], [3.435, 1.318, 0.217], [3.904, 4.65, 3.368], [5.386, 2.117, 1.857], [6.067, 4.241, 4.826], [0.958, 4.209, 8.32], [1.439, 8.432, 3.776], [2.264, 6.56, 5.429], [8.343, 1.335, 9.813], [1.829, 0.502, 2.2], [5.662, 9.47, 2.48], [7.268, 6.483, 4.52], [3.838, 8.909, 6.649], [8.783, 0.731, 5.424], [7.584, 5.999, 8.635], [4.463, 2.73, 5.058], [5.125, 5.704, 9.052], [7.161, 9.067, 8.709], [7.92, 8.417, 6.353], [1.991, 6.167, 3.025], [3.2, 4.319, 9.387], [0.633, 2.662, 6.203], [7.102, 1.348, 3.594], [5.853, 7.34, 7.336], [1.241, 5.365, 0.744], [9.104, 3.802, 0.366], [7.714, 4.875, 6.478], [7.637, 3.245, 2.225], [2.202, 0.412, 7.916], [3.712, 6.056, 1.242], [0.934, 1.034, 0.009], [8.609, 3.034, 7.889], [9.64, 4.78, 2.672], [2.077, 7.801, 8.177]]}}, "run_times": ["melt and quenches on learned NEPs in LAMMPS, and an anneal on PET-MAD-S 1.6, 6 runs (100 atoms): 4,622 to 5,473 s each on 4 vCPUs (AMD EPYC).", "r²SCAN+rVV10 relaxation in VASP, 4 runs (100 atoms): 237 to 685 s each on 16 vCPUs (AMD EPYC, Intel Xeon).", "r²SCAN response to a field in VASP, 3 runs (100 atoms): 553 to 1,779 s each on 16 vCPUs (AMD EPYC, Intel Xeon).", "r²SCAN+rVV10 force constants in VASP, 3 runs (100 atoms): 397 to 1,080 s each on 16 vCPUs (AMD EPYC, Intel Xeon).", "r²SCAN+rVV10 elastic constants in VASP, 4 runs (100 atoms): 661 to 858 s each on 16 vCPUs (AMD EPYC).", "HSE06 levels in VASP, 3 runs (100 atoms): 79 to 91 s each on 16 vCPUs (AMD EPYC).", "r²SCAN optical spectrum in VASP, 3 runs (100 atoms): 184 to 324 s each on 16 vCPUs (AMD EPYC, Intel Xeon).", "r²SCAN response to a field in VASP (again, by damped steps, as the Born charges had missed their sum rule), 2 runs (100 atoms): 1,712 to 5,246 s each on 16 vCPUs (AMD EPYC)."]}